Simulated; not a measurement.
{"formula": "Tl6OsF12", "space_group": "P-1", "property": "magnetic ground state among collinear orders", "method": {"name": "r²SCAN", "program": "dft", "known_error": "On insulators without a U in our tests, it told rightly whether a magnet has a net moment or is an antiferromagnet in 124 of 135, missed measured ordered moments by 0.4 μB on average, and gave an order to 9 of 22 that really have none. Its competing phases and elements may have used any of our builds. Put on one zero, their energies agreed within 0.13 meV per atom in nine of ten, but about one magnetic run in fifty ended in another state."}, "notes": ["The moments are spins alone, and a site's is that within a sphere whose radius is about 0.4 of its atom's shortest bond. That holds only a third to three quarters of a 4d or 5d ion's spin.", "A label such as F9 counts that element's sites, in the structure's order.", "The values with spin–orbit coupling rest on a further run, with no atom moved and the spins started along c. All the others leave it out.", "With spin–orbit coupling a gap in r²SCAN is usually too narrow, so it needn't be nearer the real one than the gap without.", "The magnetic orders were compared without spin–orbit coupling, which is strong on Os, and can change which is lowest."], "caution": "Some of these results are doubtful; see the notes after them.", "structure": {"cell": {"a": 6.879, "b": 7.622, "c": 14.944, "alpha": 97.96, "beta": 103.24, "gamma": 97.31}, "sites": [["Tl", "2i", 0.0639, 0.3121, 0.333], ["Tl", "2i", 0.1479, 0.33, 0.8318], ["Tl", "2i", 0.163, 0.8278, 0.4341], ["Tl", "2i", 0.2033, 0.8728, 0.9458], ["Tl", "2i", 0.3001, 0.4907, 0.0942], ["Tl", "2i", 0.3892, 0.3429, 0.5914], ["Os", "2i", 0.4533, 0.0857, 0.2687], ["F", "2i", 0.0046, 0.2956, 0.9685], ["F", "2i", 0.0198, 0.3705, 0.1951], ["F", "2i", 0.0443, 0.1611, 0.4434], ["F", "2i", 0.1167, 0.477, 0.6486], ["F", "2i", 0.1678, 0.0412, 0.2736], ["F", "2i", 0.2601, 0.8743, 0.7355], ["F", "2i", 0.2755, 0.5011, 0.4508], ["F", "2i", 0.3495, 0.5971, 0.9452], ["F", "2i", 0.3727, 0.1073, 0.1417], ["F", "2i", 0.4122, 0.3345, 0.3063], ["F", "2i", 0.4712, 0.9309, 0.6014], ["F", "2i", 0.479, 0.8356, 0.2362]], "relaxed_in": "r²SCAN", "starting_structure": "a calculated one from the Alexandria database"}, "values": {"magnetic_order": "ferromagnetic", "kind_of_order_is_decided_in_this_method": false, "net_moment_μB_per_formula_unit": 2.0, "magnetisation_T": 0.063, "site_moments_μB": {"Os": 0.99, "F9": 0.13, "F11": 0.1, "F6": 0.03, "F5": 0.04, "F10": 0.04, "F12": 0.05}, "with_spin_orbit": {"sizes_of_spin_moments_μB": {"Os": 0.95}, "net_spin_moment_μB_per_formula_unit": 1.92}, "without_it_on_the_same_k_points": {"sizes_of_spin_moments_μB": {"Os": 0.99}, "net_spin_moment_μB_per_formula_unit": 2.0}}, "ground_state": {"method": "r²SCAN", "program": "dft", "energy_above_hull_meV_per_atom": 56}, "notes_on_the_results": {"notes": ["By their coarse meshes of k-points, the list's energies can be several meV off.", "The runs in the list of orders had another structure, spin state or filling of the orbitals than the ground state, so their energies don't measure the coupling of its spins.", "The crystal's relaxation began in space group R-3 with 19 atoms in the primitive cell, and didn't keep that symmetry.", "The magnetic order is undecided, since the lowest states are too close to rank with confidence. One of them has opposed spins and no net moment, and the values are for another.", "This is the lowest state found from 12 collinear starts. The list's distances and energies, per Os, are from rougher runs with fewer k-points, on one structure from earlier in the search, far from the final one. With the two compared states relaxed and with the full k-points, the best other state lies within 0.1 meV per Os of it. The best other state turns over less often than the simplest orders do, as with two layers up and two down, or unevenly, as with one spin in four. Against parallel spins, the lowest of the simplest lies at +32 meV per Os in the rougher runs.", "Parallel spins gain 677 meV per Os on leaving the crystal's symmetry, under which the electrons share a degenerate level's orbitals equally. That comes from filling some of those orbitals rather than others, together with the distortion, and mostly from the filling if the atoms hardly move.", "The ground state's band edges weren't searched for again with spin–orbit coupling, so its gap with that may be too wide.", "Without a U, the gap in r²SCAN of a compound with moments on an open d shell can be several times too narrow."]}}